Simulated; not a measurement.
{"film": "TiN", "face": "TiN(100)", "precursor": "TiF4", "co_reactants": ["NH3"], "about": "A calculated cycle of thermal atomic layer deposition (ALD), in growth on one face of the film itself, so it says nothing of nucleation on another material. Its values are calculated, and use a measurement only where they say so. The precursor and the process may never have been tried, and volatility wasn't calculated. * marks an adsorbed species, (g) a gas and (s) a solid. Formulas show which atoms are joined, and no multiple bonds.", "caveat": "In rev-vdW-DF2's tests of this slab with Cl, CO and an adatom, a finer k-mesh than the energies' moved an energy of adsorption by up to 0.03 eV (1.4%), a wider cell (where the site was the same) by 0.010 eV (0.5%), and more held layers by 0.12 eV (6.2%), where the percentages are of those energies' mean size. Its low work function can bring the program's warning of density in the vacuum, but 7.5 Å more vacuum moved the energies of NH₃, NH₂ and Br by under 0.001 eV (0.1% of their binding). Vibrations are taken on a rigid slab, so by the reduced mass the stretch of a bond to one of its N, other than H's, can be a quarter or more too low.", "series": ["Thermal ALD on TiN(100) with NH3, in which the metal's precursor changes", "Thermal ALD on TiN(100) from TiF4, in which the co-reactant changes", "Thermal ALD from TiF4 and NH3, in which the film or its face changes"], "conditions": "TiF4 at 10 Pa for 2 s, then NH3 at 100 Pa for 10 s, each followed by 5 s in vacuum.", "method": {"slab": "The slab was cut from the crystal at rev-vdW-DF2's lattice (a = 4.230 Å), and is 6.4 Å thick, with its lowest 50% of atoms held and N and Ti outermost. In rev-vdW-DF2 it had the lowest surface energy of 6 endings with the film's own formula, of 6 low-index faces that aren't polar, each in its smallest cell.", "dft": "Plane-wave PAW DFT in our DFT code. Each adsorbed fragment and each step was calculated alone on a slab about 11 to 14 Å wide. Learned potentials proposed poses and paths, and rev-vdW-DF2 gave the structures and the adsorbates' harmonic vibrations. r²SCAN+rVV10, optB88-vdW and RPBE are single points on those. optB88-vdW is close kin to rev-vdW-DF2, so their agreement shows little. RPBE has no dispersion, and can leave a molecule unbound on those structures, which acts as a false barrier to its landing, so its kinetics means little for bulky precursors.", "network": "The steps were listed by rule: the loss of each ligand, the scissions of small fragments, chosen transfers of H and of ligands, and the ways to volatile products. A step outside that list may be faster. A metal complex or silane that any of our cycles doses is taken only in the pose in which it lands, even where a step makes it on the face. Some have a form that is lower by 0.2 to about 2 eV, so such a step can be far too slow. On a nitride the metal can also take one NH3, or a fragment of it, which may have fewer H as ligands leave. It keeps that while its other ligands leave in one assumed order. The metal and its N then join a nitride as at a kink, bare or with one adsorbed O, or in the further run with one halogen, and nitrides can grow in every run. No N bridges two adsorbed metal atoms, and the slab's own N can be bonded to, but leaves only by way of the solid. An amine or a hydrazine gives the metal N only by breaking on the face. For crowding, species with only N, H and the metal count as a co-reactant's, whichever reactant brought their N.", "rates": "Harmonic transition-state theory, on the adsorbates' own modes less a saddle's lowest, with those under 50 cm⁻¹ raised to that, and ideal gases with their full entropy. There's no tunnelling, and equivalent paths count once. Diffusion and a molecule's landing in its adsorbed state are assumed to have no barrier. An atom joins or leaves a solid, with no barrier, as a bare adatom. On a flat face a lone one usually lies well above the solid, so the last ligand may leave more easily at a real step or island. A metal atom can also do so with one of the face's O, as at a kink, and in a further run with one halogen. Either can give etching, which may or may not be real. Where DFT's layers of a compound film's own elements, or of Al or Zn, gather into islands, atoms also pass straight between those and the solids, which can speed etching as well as growth, though a step's values are a lone adatom's. Other atoms first have to leave theirs.", "simulation": "Our own mean-field rate equations, with 15 sites a nm² and nothing fitted to measurements, ran from the clean face for up to 100 cycles. Residues can go on building up for thousands, so even a growth that isn't marked as still changing may later fall, or stop. By-products never return, one with a metal, Si or B but no C or H leaves no faster than its vapour pressure in that functional allows (where it isn't also a reactant, and the calculated solids and 100 Pa of O2 can make it up; RPBE's is often many powers of ten above the others', and can give false etching), and the face keeps its structure. In a cycle, residues stay on top and block the face, and a solid that their chemical potentials favour is only noted. The precursor was also run by itself, on the steps that all its cycles on this face share, and once more with its metal's carbides, nitrides, oxides and phosphides free to grow and one atomic layer of the film within reach. Any carbon of its own can also become graphite, with no barrier, in a third such run, and in no other. In those three its own O, and its N except on a nitride, are crowded as its other fragments are. No other solid has a surface of its own, so the model can miss the growth of an oxide that ends a real window. The cycles ended sooner only where they repeated exactly, or were very slow to integrate. Any others are marked as still changing if their deposit varied by over 5% plus 0.005 atoms a nm² in the last 30, unless they swing. A swing's mean can depend on the time steps. The metal and each calculated compound of the film's two elements can grow, with no barrier to nucleation or to mixing, though a bare metal atom reaches a compound only through its pure solid, and one atomic layer of the earlier film can react in each cycle, or in the whole of a reactant's run by itself. Many windows rest on that depth. Bare foreign adatoms that are under 1e-20 a site name no solid, unless the face also holds islands of them, or bare carbon chains.", "crowding": "A fragment's binding weakens as in DFT's layers of it, or of one with the same two or more atoms other than H, and steeply beyond the densest, which a small cell can make too sharp for a large ligand. Any other, and NH3, is raised by the layer's spreading pressure times its van der Waals footprint, and if it's volatile by at most its binding. Any attraction in DFT's layers is left out, unless single atoms gather into islands. A gas with a calculated vapour pressure counts as volatile above 1e-4 Pa, a sharp switch that can itself start or stop the growth. Only this cycle's own layers lend their curves, so another cycle on this face may crowd the same fragment differently. A molecule that may lie on top of the layer takes almost no room, so one that evaporates slowly can pile up past a layer. A metal complex's saddle is raised as its reactants are, and any other by the mean of its two sides. There are no hydrogen bonds between unlike species, so NH3 and H2O are hindered too much. In 5678 of our rev-vdW-DF2 calculations of a fragment or a saddle in a layer of another, made after this rule was chosen, the mean rise was 0.52 eV, and 0.80 eV by this rule, whose mean error was 0.50 eV (77% of the rises' mean size). 40% of those layers were of O, CO, Cl or F, and 75% on pure metals. A full layer can jam, since a step's products need their whole size in it, which can give a false lack of growth. Growth can be very sensitive to those sizes: making one residue 7% smaller cut one cycle's a hundredfold, and giving fragments that differ only in H their own sizes, in place of one, moved some onsets by over 200 K, in several functionals alike. The model also assumes that H crowds only H, that bare metal atoms crowd only each other, that a co-reactant's own O, N, halogen, Si, B, Al or Zn species crowd only each other (but for O beside a halide or oxide precursor), and that all the rest crowd each other. In DFT's layers those groups do crowd each other. The assumption stands in for a real layer's defects and for reactions on top of it, so the groups' amounts can add up to more than a real face holds. One further run has a single group."}, "checks_against_measurements": ["This model missed our pass mark against published processes (70% of each outcome right, and temperatures within 50 K, better than guessing their median and 75% in order). So did an earlier version, whose cases guided its changes. It ran at its own doses, on flat faces, and is fitted to no case, but wasn't built blind to any. Growth counted, self-limited or not, at any temperature that the paper tried, unless one foreign solid stayed favoured. The figures are rev-vdW-DF2's. Its new cases are too few for a pass. Of 6 processes that grew the metal, it grew it in 3, but all of those are just old cases with one more dose. In 6 that grew an oxide or a nitride, it grew no metal, but nothing else either. For 7 precursors, its temperatures of decomposition were a mean 219 K from the published ones (42% of the absolute temperature; +162 K with its sign), or 120 K (23%; +40 K) if their carbon can become graphite, against 85 K for guessing their median. Many of the published ones are only upper bounds, and one is disputed. On the old cases, which are no test of the changes, it grew the metal in 19 of the 24 that did (RPBE in 4, and rev-vdW-DF2 in 2 if every adsorbate crowds every other), and wrongly in 3 of the 11 that didn't. It was off by 78 K (16%; +58 K) in 18 lowest reported temperatures of growth, against 47 K for guessing, and by 267 K (50%; +255 K) in 8 of decomposition, or 126 K (24%; +37 K) with graphite, against 86 K. Temperatures outside 50 to 650 °C count as those ends, and without graphite 9 of the 15 precursors didn't decompose below 650 °C. Most of the processes that grew the metal burn the ligands of Ru, Rh or Ir, and none confirms the model's growth from a chloride, or of a silicide or an aluminide.", "The model also missed our pass mark on published processes for Co, Cu, Ni, Pt, W and four nitrides, with no silicide or aluminide among them. They were listed beforehand, but the model was then changed after runs on closely related cycles, and a few weren't calculated. In rev-vdW-DF2 it grew the metal in 13 of 15 that did (7 if every adsorbate crowds every other, and 4 in RPBE), though two of those were only a Cu precursor's own decomposition. The count stayed at 13 until more of nitrogen's steps were added, which made it 14, but that came after these results had been seen, so the gain is no test. It grew the metal in just 2 of 12 more that had been set aside as poorer tests. It grew a conducting nitride in 2 of 10 that did, and only from 450 °C. Of 28 that gave an oxide, another nitride or nothing, it wrongly grew the conductor in 11 (4 with that crowding), and nothing in 14. With O₂ or O₃ as the only co-reactant, all 12 processes of Co, Cu, Ni and W really gave oxides, but it gave the metal in 7. It was off by a mean 122 K (23% of the absolute temperature; +89 K with its sign) in 11 lowest reported temperatures of growth, most of all on the nitrides, against 79 K for guessing their median. In 11 temperatures of decomposition, many only bounds and none on Cu or Ni, it was off by 264 K (51%; +264 K), or 135 K (26%; +84 K) with graphite, against 66 K. Those figures count as 650 °C the 2 that didn't grow below that, and the 7 that didn't decompose (1 with graphite).", "Against the tabulated enthalpies of 26 whole reactions of 12 precursors (halides, carbonyls and RuO₄), for each molecule of precursor, the mean absolute error was 1.57 eV (47% of the mean size) in rev-vdW-DF2, 1.59 (47%) in r²SCAN+rVV10, 1.94 (57%) in optB88-vdW and 1.76 (52%) in RPBE. Every one was too far uphill in every method, so the methods' spread doesn't show this error. VASP repeated three of them in all but RPBE, and was a further 0.05 to 0.36 eV uphill (2% to 13% of the error). In rev-vdW-DF2, 93 differences between them of over 0.3 eV (5.1 on average) were 15% off, and 95% had the right sign. So rev-vdW-DF2 missed our pass mark (0.5 eV and 15%). For 3 that burn two precursors' ligands, the mean absolute error was 5.53 eV (8.9% of the mean size) in rev-vdW-DF2, 4.46 (7.1%) in r²SCAN+rVV10, 5.67 (9.1%) in optB88-vdW and 4.88 (7.8%) in RPBE. So rev-vdW-DF2 missed our pass mark (the same).", "Against 15 barriers of small molecules on Ru, Rh, Ir and NiAl, derived from measurements (three are those of functionals that match molecular beams, one of them RPBE), the mean absolute error was 0.41 eV (46% of the mean size) in rev-vdW-DF2, 0.50 (55%) in r²SCAN+rVV10, 0.35 (39%) in optB88-vdW and 0.16 (18%) in RPBE. On average rev-vdW-DF2 put the 7 from the gas 0.56 eV (77%) too low, the 5 splittings on the surface 0.29 eV (31%) too low and the 3 recombinations 0.28 eV (22%) too high. In rev-vdW-DF2, 29 differences between them of over 0.2 eV (0.87 on average) were 58% off, and 86% had the right sign. So rev-vdW-DF2 missed our pass mark (0.2 eV and 25%, with differences under 50% off and 85% right in sign). RPBE met it. Trends between faces are barely tested. No measured case had a halogen, a precursor or a large ligand, or was on Mo or a silicide.", "Against 9 binding energies of H, O and small molecules on Ru, Rh and Ir, derived from measurements, the mean absolute error was 0.33 eV (29% of the mean size) in rev-vdW-DF2, 0.49 (43%) in r²SCAN+rVV10, 0.33 (29%) in optB88-vdW and 0.29 (25%) in RPBE. In rev-vdW-DF2, all of them were too strong. RPBE's error is mostly that of NH₃ and two alkanes, which it binds too weakly or not at all. In rev-vdW-DF2, 7 differences between them of over 0.2 eV (0.61 on average) were 25% off, and 100% had the right sign. So rev-vdW-DF2 missed our pass mark (0.2 eV and 25%, with differences under 50% off and 85% right in sign). Trends between faces are barely tested. No measured case had a halogen, a precursor or a large ligand, or was on Mo or a compound."], "this_network": {"fragments": 59, "steps": {"with a saddle": 116, "with no saddle on their lowest proposed path": 4, "with an estimated top": 7, "dropped, since a fragment of theirs falls apart by itself": 3}, "layers": 7}, "how_steps_are_given": "Each functional's list is the reaction energy and the barrier (electronic, in eV), and log10 of the rate constant per second at 200, 300 and 400 °C. All are for the bare face, and count from reactants that lie apart, so crowding changes them. A rate is the constant times each reactant's coverage, and a landing's is for one site at its dose's pressure. The bonds and the prefactor are rev-vdW-DF2's, and the prefactor goes with the electronic barrier at 300 °C. The lists of fastest steps rank only scissions, chosen transfers and desorption, and not additions or most other reverse steps, which may be faster.", "cycle": {"simulation": "rev-vdW-DF2's at 400 °C", "outcome": "no growth of TiN", "route": "A closed route for one unit of film, which doesn't run at any useful rate. It's pieced together from the commonest steps in any of that simulation's cycles, with a preference for taking up a co-reactant and for ordinary by-products.", "net": {"reaction": "TiF4(g) + 4/3 NH3(g) → TiN(s) + 1/6 N2(g) + 4 HF(g)", "electronic energy, and free energy at 200, 300 and 400 °C with each gas at 1 bar, in eV": {"rev-vdW-DF2": [3.01, 1.85, 1.64, 1.43], "r²SCAN+rVV10": [3.2, 2.05, 1.84, 1.62], "optB88-vdW": [3.15, 1.99, 1.78, 1.57], "RPBE": [3.72, 2.57, 2.36, 2.14]}, "agreement": "The functionals agree on the sign at 300 °C, where they differ by up to 0.72 eV, or 38% of its mean size."}, "doses": [{"dose": "TiF4", "sum": "TiF4(g) + 3 TiNF2* → TiN(s) + TiF4* + 2 TiNF3*", "steps": [{"step": "TiF4(g) → TiF4*", "rev-vdW-DF2": [-3.03, 0.0, 3.9, 3.8, 3.8], "r²SCAN+rVV10": [-3.67, 0.0, 3.9, 3.8, 3.8], "optB88-vdW": [-3.25, 0.0, 3.9, 3.8, 3.8], "RPBE": [-1.63, 0.0, 3.9, 3.8, 3.8]}, {"step": "TiNF2* → TiNF* + F*", "rev-vdW-DF2": [1.21, 2.03, -8.6, -4.8, -2.2], "r²SCAN+rVV10": [1.18, 2.16, -9.9, -5.9, -3.1], "optB88-vdW": [1.15, 2.02, -8.4, -4.7, -2.1], "RPBE": [1.08, 2.01, -8.4, -4.7, -2.0], "bonds_at_the_saddle": "Ti–F 3.60 Å", "log10_prefactor": 13.1}, {"step": "TiNF* → TiN* + F*", "rev-vdW-DF2": [0.97, 1.72, -5.7, -2.5, -0.3], "r²SCAN+rVV10": [1.05, 1.86, -7.2, -3.7, -1.3], "optB88-vdW": [0.97, 1.72, -5.8, -2.6, -0.3], "RPBE": [0.88, 1.72, -5.7, -2.5, -0.3], "bonds_at_the_saddle": "Ti–F 3.40 Å", "log10_prefactor": 12.6}, {"step": "TiNF2* + F* → TiNF3*", "times": "2", "rev-vdW-DF2": [-0.61, 0.79, 4.0, 5.5, 6.5], "r²SCAN+rVV10": [-0.73, 0.82, 3.7, 5.3, 6.3], "optB88-vdW": [-0.62, 0.79, 4.1, 5.5, 6.6], "RPBE": [-0.41, 0.92, 2.7, 4.4, 5.6], "bonds_at_the_saddle": "Ti–F 3.59 Å", "log10_prefactor": 12.5}, {"step": "TiN* → TiN(s), as at a kink, with no saddle by assumption", "reaction_energy_eV": {"rev-vdW-DF2": -4.02, "r²SCAN+rVV10": -4.18, "optB88-vdW": -3.94, "RPBE": -3.71}}]}, {"dose": "NH3", "sum": "TiF4* + 2 TiNF3* + 4/3 NH3(g) → 3 TiNF2* + 1/6 N2(g) + 4 HF(g)", "steps": [{"step": "TiNF3* → TiNF2* + F*", "times": "2", "rev-vdW-DF2": [0.61, 1.4, -1.7, 0.9, 2.7], "r²SCAN+rVV10": [0.73, 1.55, -3.3, -0.4, 1.6], "optB88-vdW": [0.62, 1.41, -1.8, 0.8, 2.7], "RPBE": [0.41, 1.33, -0.9, 1.5, 3.3], "bonds_at_the_saddle": "Ti–F 3.59 Å", "log10_prefactor": 13.2}, {"step": "NH3(g) → NH3*", "times": "4/3", "rev-vdW-DF2": [-0.86, 0.0, 5.3, 5.2, 5.2], "r²SCAN+rVV10": [-0.93, 0.0, 5.3, 5.2, 5.2], "optB88-vdW": [-0.89, 0.0, 5.3, 5.2, 5.2], "RPBE": [-0.37, 0.0, 5.3, 5.2, 5.2]}, {"step": "NH3* → NH2* + H*", "times": "5/3", "rev-vdW-DF2": [0.78, 1.06, 2.4, 4.1, 5.2], "r²SCAN+rVV10": [0.55, 1.03, 2.7, 4.3, 5.4], "optB88-vdW": [0.64, 1.08, 2.1, 3.8, 5.0], "RPBE": [0.67, 1.1, 1.9, 3.7, 4.9], "bonds_at_the_saddle": "N–H 1.51 Å", "log10_prefactor": 13.3}, {"step": "TiF4* + NH2* → Ti(NH2)F4*", "rev-vdW-DF2": [-0.5, 0.74, 4.4, 5.8, 6.8], "r²SCAN+rVV10": [-0.53, 0.83, 3.4, 5.0, 6.1], "optB88-vdW": [-0.46, 0.78, 4.0, 5.4, 6.5], "RPBE": [-0.49, 0.74, 4.3, 5.7, 6.7], "bonds_at_the_saddle": "Ti–N 3.01 Å", "log10_prefactor": 12.3}, {"step": "Ti(NH2)F4* → Ti(NH)F4* + H*", "rev-vdW-DF2": [0.85, 1.28, 0.5, 2.7, 4.2], "r²SCAN+rVV10": [0.69, 1.32, 0.2, 2.4, 3.9], "optB88-vdW": [0.75, 1.34, -0.1, 2.2, 3.7], "RPBE": [0.79, 1.38, -0.5, 1.8, 3.5], "bonds_at_the_saddle": "N–H 1.41 Å", "log10_prefactor": 13.9}, {"step": "Ti(NH)F4* → Ti(NH)F3* + F*", "rev-vdW-DF2": [0.0, 1.2, 0.2, 2.4, 4.0], "r²SCAN+rVV10": [0.0, 1.33, -1.3, 1.2, 3.0], "optB88-vdW": [-0.02, 1.2, 0.1, 2.4, 3.9], "RPBE": [0.04, 1.14, 0.8, 3.0, 4.4], "bonds_at_the_saddle": "Ti–F 3.63 Å", "log10_prefactor": 12.9}, {"step": "Ti(NH)F3* → Ti(NH)F2* + F*", "rev-vdW-DF2": [0.83, 1.61, -3.3, -0.4, 1.8], "r²SCAN+rVV10": [1.0, 1.81, -5.5, -2.1, 0.3], "optB88-vdW": [0.84, 1.62, -3.4, -0.4, 1.7], "RPBE": [0.44, 1.34, -0.5, 2.0, 3.8], "bonds_at_the_saddle": "Ti–F 3.52 Å", "log10_prefactor": 13.8}, {"step": "Ti(NH)F2* → TiNF2* + H*", "rev-vdW-DF2": [0.72, 1.19, 0.3, 2.3, 3.7], "r²SCAN+rVV10": [0.5, 1.16, 0.5, 2.5, 3.9], "optB88-vdW": [0.61, 1.24, -0.2, 1.9, 3.3], "RPBE": [0.84, 1.44, -2.4, 0.1, 1.8], "bonds_at_the_saddle": "N–H 1.37 Å", "log10_prefactor": 12.8}, {"step": "NH2* → NH* + H*", "times": "1/3", "rev-vdW-DF2": [1.2, 1.61, -3.4, -0.6, 1.3], "r²SCAN+rVV10": [1.07, 1.67, -4.1, -1.2, 0.8], "optB88-vdW": [1.07, 1.65, -3.9, -1.1, 0.9], "RPBE": [1.09, 1.68, -4.2, -1.3, 0.7], "bonds_at_the_saddle": "N–H 1.49 Å", "log10_prefactor": 13.5}, {"step": "NH2* + NH* → NH3* + N*", "times": "1/3", "rev-vdW-DF2": [0.68, 0.83, 3.1, 4.5, 5.5], "r²SCAN+rVV10": [0.97, 1.08, 0.4, 2.3, 3.6], "optB88-vdW": [0.91, 1.07, 0.5, 2.4, 3.7], "RPBE": [1.06, 1.3, -1.9, 0.4, 2.0], "bonds_at_the_saddle": "N–H 1.23 Å, N–H 1.40 Å", "log10_prefactor": 11.8}, {"step": "2 N* → N2*", "times": "1/6", "rev-vdW-DF2": [-2.48, 1.11, 1.7, 3.8, 5.2], "r²SCAN+rVV10": [-2.42, 1.16, 1.1, 3.3, 4.8], "optB88-vdW": [-2.58, 1.03, 2.6, 4.5, 5.8], "RPBE": [-2.89, 1.14, 1.4, 3.5, 4.9], "bonds_at_the_saddle": "N–N 2.04 Å", "log10_prefactor": 13.5}, {"step": "N2* → N2(g)", "times": "1/6", "rev-vdW-DF2": [0.47, 0.47, 10.4, 11.2, 11.6], "r²SCAN+rVV10": [0.54, 0.54, 9.7, 10.6, 11.1], "optB88-vdW": [0.52, 0.52, 9.9, 10.7, 11.3], "RPBE": [0.09, 0.09, 13.0, 13.1, 13.1], "log10_prefactor": 15.3}, {"step": "F* + H* → HF(g)", "times": "4", "note": "No minimum was found for HF*, whose pieces stand for it.", "rev-vdW-DF2": [1.38, 1.38, 0.0, 2.7, 4.5], "r²SCAN+rVV10": [1.78, 1.78, -4.1, -0.8, 1.6], "optB88-vdW": [1.58, 1.58, -2.0, 1.0, 3.1], "RPBE": [1.15, 1.15, 2.5, 4.7, 6.3], "log10_prefactor": 14.9}]}]}, "competing_reactions": {"fastest_steps_of_each_reactant_and_ligand": {"TiF4*": [{"step": "TiF4* → TiF3* + F*", "rev-vdW-DF2": [1.22, 1.99, -7.6, -3.9, -1.3], "r²SCAN+rVV10": [1.34, 2.15, -9.3, -5.3, -2.5], "optB88-vdW": [1.21, 1.98, -7.5, -3.8, -1.2], "RPBE": [0.99, 1.87, -6.3, -2.8, -0.4], "bonds_at_the_saddle": "Ti–F 3.76 Å", "log10_prefactor": 13.6}, {"step": "TiF4* + H* → TiF3* + F* + H*", "note": "No minimum was found for HF*, whose pieces stand for it.", "rev-vdW-DF2": [1.22, 2.13, -10.0, -5.9, -3.0], "r²SCAN+rVV10": [1.34, 2.53, -14.3, -9.4, -6.0], "optB88-vdW": [1.21, 2.28, -11.6, -7.2, -4.1], "RPBE": [0.99, 1.95, -8.1, -4.3, -1.6], "bonds_at_the_saddle": "Ti–F 3.72 Å, F–H 0.99 Å", "log10_prefactor": 12.9}, {"step": "TiF4* → TiF4(g)", "rev-vdW-DF2": [3.03, 3.03, -13.8, -8.3, -4.5], "r²SCAN+rVV10": [3.67, 3.67, -20.6, -13.9, -9.3], "optB88-vdW": [3.25, 3.25, -16.1, -10.2, -6.1], "RPBE": [1.63, 1.63, 1.1, 4.0, 6.0], "log10_prefactor": 18.4}], "NH3*": [{"step": "NH3* + NH* → 2 NH2*", "rev-vdW-DF2": [-0.42, 0.0, 13.0, 13.1, 13.1], "r²SCAN+rVV10": [-0.51, 0.0, 13.0, 13.1, 13.1], "optB88-vdW": [-0.43, 0.0, 13.0, 13.1, 13.1], "RPBE": [-0.42, 0.04, 12.9, 12.7, 12.5], "bonds_at_the_saddle": "N–H 1.29 Å, N–H 1.34 Å", "log10_prefactor": 13.1}, {"step": "NH3* + N* → NH2* + NH*", "rev-vdW-DF2": [-0.68, 0.15, 11.6, 11.6, 11.6], "r²SCAN+rVV10": [-0.97, 0.11, 12.0, 12.0, 11.9], "optB88-vdW": [-0.91, 0.16, 11.4, 11.5, 11.5], "RPBE": [-1.06, 0.24, 10.6, 10.8, 11.0], "bonds_at_the_saddle": "N–H 1.23 Å, N–H 1.40 Å", "log10_prefactor": 12.9}, {"step": "NH3* → NH3(g)", "rev-vdW-DF2": [0.86, 0.86, 7.0, 8.4, 9.3], "r²SCAN+rVV10": [0.93, 0.93, 6.2, 7.7, 8.8], "optB88-vdW": [0.89, 0.89, 6.7, 8.1, 9.1], "RPBE": [0.37, 0.37, 12.2, 12.7, 13.0], "log10_prefactor": 15.9}, {"step": "NH3* → NH2* + H*", "values": "as above"}]}, "the_precursor_alone": {"about": "One dose and purge of the precursor on the clean face at 400 °C, in rev-vdW-DF2's simulation.", "gases_given_off_less_taken_up_per_nm2": {"TiF4(g)": -3.5, "TiF3(g)": 0.014}, "left_on_each_nm2": {"TiF4*": 3.5}, "one_of_its_routes": "TiF4(g) → TiF4*", "steps": [{"step": "TiF4(g) → TiF4*", "values": "as above"}]}, "by_thermodynamics": {"about": "Each reactant's most favourable overall reaction by itself or with the film, whatever its rate, among the calculated solids and this network's gases, by rev-vdW-DF2's free energy at 300 °C.", "TiF4": "none", "NH3": {"reaction": "NH3(g) → 3/2 H2(g) + 1/2 N2(g)", "electronic energy, and free energy at 200, 300 and 400 °C with each gas at 1 bar, in eV": {"rev-vdW-DF2": [0.84, -0.01, -0.12, -0.24], "r²SCAN+rVV10": [0.99, 0.14, 0.03, -0.09], "optB88-vdW": [0.77, -0.08, -0.19, -0.31], "RPBE": [0.8, -0.05, -0.16, -0.28]}, "agreement": "The functionals disagree on the sign at 300 °C, where they differ by up to 0.22 eV, or 176% of its mean size."}}, "decomposition_in_the_gas": {"method": "Single points in Gaussian bases in our DFT code, on PBE0-D3(BJ) structures, for the single steps that a search with the learned potential OrbMol-v2 found likeliest. Saddles have transition-state theory's rates, and bonds that break without one a ceiling, from rejoining at every collision. The rates are for 10 Pa of the vapour in 100 Pa of N2, and are forward ones alone, so less is lost where the products rejoin. Surfaces, chains and routes of several steps aren't counted, and can be far faster. Against 5 measured rates of silanes' and aluminium alkyls' eliminations at high pressure, the rates were off by a mean factor of 18.1 in ωB97M-V, 19.8 in PBE0-D3(BJ) and 86.0 in r²SCAN-D4. As free-energy barriers, in ωB97M-V, 8 differences between them of over 0.2 eV (0.68 on average) were 29% off, and 100% had the right sign. So ωB97M-V missed our pass mark (tenfold, with differences under 50% off and 85% right in sign). No transition metal's rate was checked, nor the slowing at low pressure. These rates aren't in the simulation.", "TiF4": {"fastest_at_400_°C": "TiF4 → TiF3 + F", "log10 of a ceiling on the calculated channels' forward rate per second at 200, 300 and 400 °C": {"ωB97M-V": [-42.3, -32.2, -25.2], "PBE0-D3(BJ)": [-42.5, -32.3, -25.3], "r²SCAN-D4": [-46.8, -35.9, -28.3], "ωB97M(2)": [-43.5, -33.2, -26.0], "CCSD(T)": [-43.4, -33.1, -26.0]}}, "NH3": {"fastest_at_400_°C": "NH3 → NH2 + H", "log10 of a ceiling on the calculated channels' forward rate per second at 200, 300 and 400 °C": {"ωB97M-V": [-38.2, -29.6, -23.6], "PBE0-D3(BJ)": [-36.8, -28.6, -22.7], "r²SCAN-D4": [-36.3, -28.1, -22.3], "ωB97M(2)": [-38.4, -29.8, -23.8], "CCSD(T)": [-37.9, -29.4, -23.5]}}}}, "simulated_growth": {"about": "Simulated every 25 °C. Growth is the metal's atoms a nm² in the last cycle, and counts from 0.15. It's unlimited, as in chemical vapour deposition, if it's over 30 or if a dose of the precursor by itself still deposits over a quarter as much after 200 to 1,900 s of it, on the shared steps, which lack any traps or routes that this cycle's add. That deposit may then still be changing, by tenfold or more. What one reactant deposits otherwise is named at about that share, and etching is a net loss of the metal. Such rates assume an endless supply of gas. Self-limited growth needn't be saturated, since the cycle may clear the residues that stop a reactant by itself. A window is where growth is self-limited, the metal's share of the deposit is within 9 at.% of the film's, the precursor doesn't go on depositing with its residues, and no foreign solid is named. One is named only if it's favoured at the end of every dose (in unlimited growth, of the precursor's), among the elements and the incomplete set of compounds, nearly all binary, that were calculated. The face also has to hold over one atom a nm² of each of its foreign elements, even if only in whole ligands, so a solid may be favoured within a window too. Of several, the one that gains most for each of its atoms is named, though another may be more stable. All four functionals put every checked deposition from a halide, a carbonyl or RuO4 too far uphill, by about half of its enthalpy's mean size, so a lack of growth, or etching, may be false even where they agree.", "doubt": "On a nitride the model has only some of the states through which a real cycle may run, and the metal has to lose its halogens and organic ligands before it joins the film. That can decide the outcome, so a lack of growth may be false.", "rev-vdW-DF2": {"outcomes": {"50 to 650 °C": "no growth of TiN"}, "°C": [100, 150, 200, 250, 300, 350, 400], "Ti in a cycle": [0, 0, 0, 0, 0, 0, 0], "N in a cycle": [0, 0, 0, 0, 0, 0, 0], "Ti from the precursor alone": [0, 0, 0, 0, 0, 0, 0], "at_400_°C_where_the_cycles_give_no_growth": {"left_on_each_nm2": {"TiNF3*": 2.8, "Ti(NH)F3*": 0.39, "TiNF2*": 0.097, "TiF4*": 0.067}, "most_limiting_step": "F* + H* → HF(g), in the dose and purge of NH3. Its barrier on the bare face is 1.38 eV. Made ten times faster both ways, it raises the growth a few cycles later from 2e-06 to 3.5e-05, the most of 27 tried that pile up no residue. Over the last 20 of 200 more cycles the mean growth is 0.00064 with that haste, and 2e-06 without."}}, "r²SCAN+rVV10": {"outcomes": {"50 to 625 °C": "no growth of TiN", "650 °C": "self-limited growth"}, "°C": [100, 150, 200, 250, 300, 350, 400], "Ti in a cycle": [0, 0, 0, 0, 0, 0, 0], "N in a cycle": [0, 0, 0, 0, 0, 0, 0], "Ti from the precursor alone": [0, 0, 0, 0, 0, 0, 0], "at_400_°C_where_the_cycles_give_no_growth": {"left_on_each_nm2": {"TiNF3*": 3.1, "Ti(NH)F4*": 0.26, "F*": 0.085}}}, "optB88-vdW": {"outcomes": {"50 to 650 °C": "no growth of TiN"}, "°C": [100, 150, 200, 250, 300, 350, 400], "Ti in a cycle": [0, 0, 0, 0, 0, 0, 0], "N in a cycle": [0, 0, 0, 0, 0, 0, 0], "Ti from the precursor alone": [0, 0, 0, 0, 0, 0, 0], "at_400_°C_where_the_cycles_give_no_growth": {"left_on_each_nm2": {"TiNF3*": 3.4, "TiNF2*": 0.054}, "most_limiting_step": "F* + H* → HF(g), in the dose and purge of NH3. Its barrier on the bare face is 1.58 eV. Made ten times faster both ways, it raises the growth a few cycles later from 4.5e-06 to 3.1e-05, the most of 28 tried that pile up no residue. Over the last 20 of 200 more cycles the mean growth is 0.00032 with that haste, and 4.8e-06 without."}}, "RPBE": {"outcomes": {"50 to 650 °C": "no growth of TiN"}, "°C": [100, 150, 200, 250, 300, 350, 400], "Ti in a cycle": [0, 0, 0, 0, 0, 0, 0], "N in a cycle": [0, 0, 0, 0, 0, 0, 0], "Ti from the precursor alone": [0, 0, 0, 0, 0, 0, 0], "at_400_°C_where_the_cycles_give_no_growth": {"left_on_each_nm2": {"TiNF3*": 0.86, "TiNF2*": 0.52}, "most_limiting_step": "The face is still slowly filling with F, of which the doses remove less than they bring."}}, "rev-vdW-DF2, if every adsorbate crowds every other": {"50 to 650 °C": "no growth of TiN"}, "rev-vdW-DF2, if a metal atom can join or leave the film with one halogen, as at a kink": {"50 to 450 °C": "no growth of TiN", "475 to 525 °C": "self-limited growth", "550 to 650 °C": "no growth of TiN"}}, "one_simulated_cycle": {"about": "Cycle 76 of rev-vdW-DF2's simulation at 400 °C, on each nm². Only the largest amounts are given.", "doses": [{"dose": "TiF4", "gases_given_off_less_taken_up": {"NH3(g)": 0.072, "TiF4(g)": -0.046, "TiF3(g)": 0.018}, "left_after_its_purge": {"TiNF3*": 2.9, "Ti(NH)F3*": 0.18, "TiF4*": 0.17, "TiNF2*": 0.15}, "change_in_solids": {}}, {"dose": "NH3", "gases_given_off_less_taken_up": {"NH3(g)": -0.11, "H2(g)": 0.04, "TiF4(g)": 0.028, "N2(g)": 0.016, "HF(g)": 0.016}, "left_after_its_purge": {"TiNF3*": 2.8, "Ti(NH)F3*": 0.39, "TiNF2*": 0.097, "TiF4*": 0.067}, "change_in_solids": {}}]}, "simulated_window_up_to_400_°C": {"rev-vdW-DF2": "none", "r²SCAN+rVV10": "none", "optB88-vdW": "none", "RPBE": "none", "agreement": "No functional has one.", "rev-vdW-DF2, if every adsorbate crowds every other": "none", "rev-vdW-DF2, if a metal atom can join or leave the film with one halogen, as at a kink": "none"}}